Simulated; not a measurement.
{"subject": "Diffusion of one Ti adatom on Ir(111) under 3% of biaxial compression", "series": ["Adatoms on Ir(111) under 3% of biaxial compression, in which the adatom changes", "Ti adatoms on Ir(111), under strain, in which the biaxial strain changes"], "substrate": "The cell has Ir₆₄ and one adatom, in 10.52 × 10.52 Å at 60°, and is 22.1 Å high. It was cut from the fcc crystal (a = 3.834 Å in r²SCAN+rVV10), with close-packed rows along x, and its lowest 32 atoms are held. The clean slab was relaxed in each semilocal method, also from one random shake, which found nothing lower by over 0.02 eV. No other reconstruction was tried, whatever the real face does.", "method": {"r²SCAN+rVV10": "Plane-wave PAW in the DFT code, with a cutoff of 570 eV (the middle of a smooth one), 3 × 3 k-points centred on Γ, Gaussian smearing of 0.15 eV extrapolated to zero, and a dipole correction. Sites and saddles were run without spin, unless a test of each found a lower magnetic state. Each site and saddle is converged to 0.03 eV/Å on DFT's own forces, and each saddle's DFT curvature along its path is negative or nearly zero, unless a doubt says otherwise. Forces had an SCF tolerance of 1e-6 eV an atom, which is looser than the default. Each energy had the default, and the program's search for lower electronic states.", "PBEsol": "Converged in the same way at its own lattice constant (-0.1%), with a cutoff of 420 eV. Its points began at r²SCAN+rVV10's, and it had no search of its own for other sites or paths.", "RPBE": "Converged in the same way at its own lattice constant (+1.4%), with a cutoff of 420 eV. Its points began at r²SCAN+rVV10's, and it had no search of its own for other sites or paths.", "search": "The learned potential PET-MAD-S v1.6.0 and then PET-OMAD-S v1.0.0, corrected to this case's 12 r²SCAN+rVV10 points, proposed the structures. From 6 unlike places it found 2 sites and traced 2 paths between sites, and 4 exchanges with one surface atom, of which DFT followed the lowest if it came within about 0.6 eV of the hops. Every energy here is DFT's, but which sites a saddle joins, and the stability of each point in other directions, rest on that corrected potential. An exchange that DFT didn't follow can still end far below the adatom's lowest site.", "left_out": "The energies have no zero-point or thermal part, and no spin–orbit coupling. The cell is neutral, and the surface has no defects but those named."}, "known_errors": ["No measurement on a strained, capped, alloyed or partly covered metal was compared. Against 87 measured barriers on flat faces, mostly of metals, r²SCAN+rVV10's median error is 26% (0.08 eV), more often too high than too low, which misses our mark of 20%. Between cases that share an adatom or a substrate and differ by over 0.1 eV, it has the right order in 169 of 186 pairs, with a mean error of 47% of the mean difference. The measurements have errors too, and those of different laboratories sometimes differ severalfold. On the 67 that all three have, the median errors are 25% in r²SCAN+rVV10, 26% in PBEsol and 19% in RPBE.", "Against 26 measured adsorption energies of metal atoms, nearly all on metals, r²SCAN+rVV10's median error is 26% (0.53 eV; always guessing the measured median gives 15%), and it binds too strongly in 21. That misses our mark of 10%.", "A harder search from other starts, begun on another potential, was made for 24 random cases of this sort. It changed none of 31 barriers by over 0.03 eV, and 2 more had a value in only one of the searches. Rearranged structures are only met by chance, and it met one over 0.1 eV below the usual search's lowest in 1 of those cases. In one its lowest site was 1.6 eV (20%) higher.", "In 15 random cases on flat metals, two more layers with a finer k-mesh and more vacuum changed barriers by a mean of 0.01 eV (2% of their mean size) and at most 0.03 eV, and adsorption energies by a mean of 0.04 eV (1% or less of their mean size) and at most 0.14 eV. In 1 case the larger cell gave no barrier. In one more the two cells' lowest sites were unlike structures, 2.8 eV apart.", "In 11 random cases on flat metals, a wider cell changed barriers by a mean of 0.01 eV (3% of their mean size) and at most 0.07 eV, and adsorption energies by a mean of 0.04 eV (1% of their mean size) and at most 0.11 eV. In one more the two cells' lowest sites were unlike structures, 1.1 eV apart."], "meanings": "An adsorption energy is from the clean slab and the free atom, and is negative where the atom binds. A barrier for hopping is the highest saddle on the lowest route that was found from the adatom's lowest site to a copy of it, less that site's energy. A structure counts as rearranged, and not as a site, if an atom of the slab has left its place, or if the adatom lies over 2 Å below where it would touch the slab from above (by covalent radii).", "energies_eV": {"barrier for hopping, in the easiest direction": {"r²SCAN+rVV10": 0.35, "PBEsol": 0.34, "RPBE": 0.326}, "adsorption energy": {"r²SCAN+rVV10": -6.141, "PBEsol": -6.881, "RPBE": -5.849}}, "agreement_between_methods": ["The barrier for hopping spans 0.024 eV among these 3 methods, or 7% of their mean size.", "The adsorption energy spans 1.032 eV among these 3 methods, or 16% of their mean size.", "They agree on the sign of each energy that more than one of them gives."], "rates_per_second": {"about": "At 25, 100, 250 and 400 °C, for crossing one copy of that saddle from the site that its barrier counts from, by transition-state theory with no tunnelling or recrossing. Every method takes r²SCAN+rVV10's prefactors, which treat the adatom alone, on a held slab, as a quantum harmonic oscillator. The prefactors haven't been checked against measurements, and an error of 0.1 eV in a barrier changes a rate 49-fold at 25 °C and 5.6-fold at 400 °C.", "hopping, in the easiest direction": {"prefactor": "3.5e12, 3.5e12, 3.5e12, 3.5e12 (from vibrations of 4.3, 4.3 and 10.4 THz at the site, and 5.2 and 10.3 THz across the saddle)", "r²SCAN+rVV10": "4.3e6, 6.6e7, 1.5e9, 8.4e9", "PBEsol": "6.3e6, 9.0e7, 1.9e9, 1.0e10", "RPBE": "1.1e7, 1.4e8, 2.5e9, 1.3e10", "fastest_over_slowest": "2.5, 2.1, 1.7, 1.5"}}, "routes_in_r²SCAN+rVV10": {"barrier for hopping, in the easiest direction": "Routes of this height span the whole plane. On the corrected potential one of them has 2 moves, of 1.5 and 1.5 Å, and advances by (-1.3, -2.3) Å."}, "sites_and_saddles_in_r²SCAN+rVV10": {"lowest site": {"place": "an hcp hollow (above an atom of the second layer)", "nearest_neighbours_A": "3 Ir at 2.37", "height_over_the_clean_slab's_outermost_atom_A": 1.88, "most_displaced_atom_of_the_slab": "Ir, by 0.12 Å", "adatom's_Bader_charge_e": 1.34, "adatom's_Hirshfeld_moment_muB": 0.0, "change_in_the_work_function_eV": -1.41, "atoms_around_the_adatom_A": "Ti 0.00 0.00 0.00; Ir 0.00 -1.57 -1.77; Ir -1.36 0.79 -1.77; Ir 1.36 0.79 -1.77; Ir -2.64 -1.52 -1.88; Ir 2.64 -1.52 -1.88; Ir 0.00 3.05 -1.88; Ir 0.00 0.00 -4.08"}, "saddle of the hop": {"energy_over_the_lowest_site_eV": 0.35, "place": "a bridge", "nearest_neighbours_A": "2 Ir at 2.29", "height_over_the_clean_slab's_outermost_atom_A": 1.9, "most_displaced_atom_of_the_slab": "Ir, by 0.13 Å", "adatom's_Bader_charge_e": 1.33, "adatom's_Hirshfeld_moment_muB": 0.0, "change_in_the_work_function_eV": -1.42, "adatom's_rough_share_of_the_motion_along_the_path": 0.94, "atoms_around_the_adatom_A": "Ti 0.00 0.00 0.00; Ir 1.38 -0.08 -1.83; Ir -1.38 -0.08 -1.83; Ir 0.00 2.19 -1.77; Ir 0.00 -2.36 -1.82; Ir 2.65 2.21 -1.89; Ir -2.65 2.21 -1.89; Ir 2.64 -2.37 -1.91; Ir -2.64 -2.37 -1.91"}, "other site 1": {"energy_over_the_lowest_site_eV": 0.172, "place": "an fcc hollow (above no atom of the second layer)", "nearest_neighbours_A": "3 Ir at 2.38", "height_over_the_clean_slab's_outermost_atom_A": 1.93, "most_displaced_atom_of_the_slab": "Ir, by 0.14 Å", "adatom's_Bader_charge_e": 1.34, "adatom's_Hirshfeld_moment_muB": 0.0, "change_in_the_work_function_eV": -1.44, "atoms_around_the_adatom_A": "Ti 0.00 0.00 0.00; Ir -1.35 -0.78 -1.80; Ir 1.35 -0.78 -1.80; Ir 0.00 1.55 -1.80; Ir 0.00 -3.05 -1.92; Ir -2.64 1.53 -1.92; Ir 2.64 1.53 -1.92"}}, "clean_surface": {"work_function_eV": {"r²SCAN+rVV10": 5.63, "PBEsol": 5.61, "RPBE": 5.35}, "top_layer's_d_band_centre_from_the_Fermi_level_eV": {"r²SCAN+rVV10": {"Ir": -2.58}}}, "free_atom": {"moment_muB": {"r²SCAN+rVV10": 4.0, "PBEsol": 4.0, "RPBE": 3.7}, "note": "Each is that method's lowest state, while the real atom has 2 unpaired electrons (by ASE's table)."}, "run_times": ["r²SCAN+rVV10 relaxation of a bulk metal in the DFT code (1 atoms): 12 s on 8 vCPUs (AMD EPYC).", "r²SCAN+rVV10 relaxation of a clean slab (64 atoms): 561 s on 16 vCPUs (AMD EPYC).", "search for sites and paths on the learned potential PET-MAD-S v1.6.0 (65 atoms): 346 s on 8 vCPUs (AMD EPYC).", "r²SCAN+rVV10 single points that steer the search in the DFT code, 2 runs (65 atoms): 17 to 25 s each on one H100.", "search for sites and paths on the learned potential PET-OMAD-S v1.0.0, corrected to the DFT points so far, 2 runs (65 atoms): 111 to 127 s each on 8 vCPUs (AMD EPYC, Intel Xeon).", "r²SCAN+rVV10 points that settle a minimum, and its search for lower states, in the DFT code, 2 runs (65 atoms): 43 to 46 s each on one H100.", "r²SCAN+rVV10 points that settle a saddle, and its search for lower states, in the DFT code (65 atoms): 46 s on one H100.", "r²SCAN+rVV10 single point of a clean slab, with the search for lower states, in the DFT code (64 atoms): 1,066 s on 16 vCPUs (Intel Xeon).", "r²SCAN+rVV10 states of a free atom in the DFT code (1 atoms): 54 s on 8 vCPUs (AMD EPYC).", "r²SCAN+rVV10 single points for the adatom's vibrations in the DFT code, 2 runs (65 atoms): 23 to 29 s each on one H100.", "PBEsol relaxation of a bulk metal in the DFT code (1 atoms): 8 s on 8 vCPUs (AMD EPYC).", "PBEsol relaxation of a clean slab, 2 runs (64 atoms): 25 to 259 s each on 16 vCPUs (AMD EPYC, Intel Xeon).", "PBEsol single point of a clean slab, with the search for lower states, in the DFT code (64 atoms): 249 s on 16 vCPUs (Intel Xeon).", "PBEsol states of a free atom in the DFT code (1 atoms): 24 s on 8 vCPUs (AMD EPYC).", "PBEsol points that settle a minimum, and its search for lower states, in the DFT code, 2 runs (65 atoms): 24 to 28 s each on one H100.", "PBEsol points that settle a saddle, and its search for lower states, in the DFT code (65 atoms): 36 s on one H100.", "RPBE relaxation of a bulk metal in the DFT code (1 atoms): 9 s on 8 vCPUs (AMD EPYC).", "RPBE relaxation of a clean slab, 2 runs (64 atoms): 38 to 451 s each on 16 vCPUs (Intel Xeon).", "RPBE single point of a clean slab, with the search for lower states, in the DFT code (64 atoms): 300 s on 16 vCPUs (AMD EPYC).", "RPBE states of a free atom in the DFT code (1 atoms): 65 s on 8 vCPUs (AMD EPYC).", "RPBE points that settle a minimum, and its search for lower states, in the DFT code, 2 runs (65 atoms): 25 to 29 s each on one H100.", "RPBE points that settle a saddle, and its search for lower states, in the DFT code (65 atoms): 47 s on one H100."]}